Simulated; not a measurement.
{"formula": "ZnGa2Se4", "space_group": "I-4", "property": "relaxed structure and ground state", "method": {"name": "vdW-DF3-opt2", "program": "VASP 6.6.1", "in_general": "The crystal is relaxed with density functional theory in VASP, a plane-wave PAW code, using vdW-DF3-opt2, a nonlocal van der Waals functional, with spin. DFT starts from a learned potential's guess (PET-MAD or PET-OMat) where that lies near the starting structure, and from the starting structure too where the guess goes far. A few collinear magnetic orders are tried wherever a moment survives, and the relaxation keeps the starting symmetry unless such an order lowers it. All this is at 0 K, for perfectly ordered crystals, without zero-point energy, spin–orbit coupling or a Hubbard U. VASP gives the energies, forces and stresses, and our own optimiser moves the atoms and the cell, with the stress corrected for the finite cutoff."}, "structure": {"cell": {"a": 5.543, "c": 10.945}, "sites": [["Zn", "2a", 0, 0, 0], ["Ga", "2b", 0, 0, 0.5], ["Ga", "2c", 0, 0.5, 0.25], ["Se", "8g", 0.2297, 0.2653, 0.6351]], "relaxed_in": "vdW-DF3-opt2", "starting_structure": "a calculated one from the Materials Project", "before_relaxation": {"space_group": "I-4", "cell": {"a": 5.561, "c": 10.953}, "sites": [["Zn", "2a", 0, 0, 0], ["Ga", "2b", 0, 0, 0.5], ["Ga", "2c", 0, 0.5, 0.25], ["Se", "8g", 0.2357, 0.2572, 0.6322]]}}, "values": {"volume_Å3_per_atom": 24.02, "density_g_per_cm3": 5.14, "formation_energy_eV_per_atom": -0.619, "band_gap_eV": 1.3, "least_direct_gap_eV": 1.3, "magnetic_order": "none"}, "notes_on_the_results": {"notes": ["Relaxed ZnGa₂Se₄: space group I-4, 7 atoms in the primitive cell, 24.02 Å³ per atom, 5.14 g/cm³", "Neighbours: Zn has 4 Se at 2.47 Å [ZnSe₄ tetrahedron]. Ga1 has 4 Se at 2.44 Å [GaSe₄ tetrahedron]. Ga2 has 4 Se at 2.45 Å [GaSe₄ tetrahedron, angles 105 to 118°]. Se has 2 Ga at 2.44 and 2.45 Å and 1 Zn at 2.47 Å. The shortest Zn–Ga distance is 3.89 Å and Ga–Ga 3.89 Å.", "Formation energy: −0.619 eV per atom, from hcp Zn (space group P6_3/mmc), α-Ga (space group Cmce) and trigonal Se (space group P3_121).", "Magnetism: no moments survive from a start with parallel spins.", "Band gap (vdW-DF3-opt2): 1.30 eV, direct, at Γ."]}, "run_times": {"this_calculation": ["VASP, vdW-DF3-opt2 single point, 2 runs (7 atoms): 26 s (32 k-points, spin-polarised, light settings) and 33 s (128 k-points) on 16 vCPUs (Intel Xeon).", "The learned potential PET-OMat, finite-difference Hessian to precondition DFT's relaxation (7 atoms): 11 s on 4 vCPUs (AMD EPYC).", "VASP, vdW-DF3-opt2 relaxation (7 atoms, 32 k-points, 3 steps): 52 s on 16 vCPUs (Intel Xeon).", "VASP, vdW-DF3-opt2 single point with band energies (7 atoms, 4×4×4 k-mesh, bands at 93 k-points): 52 s on 16 vCPUs (AMD EPYC).", "Together these used 44 vCPU-minutes."]}}